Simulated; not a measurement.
{"formula": "MgSnN2", "space_group": "Pna2_1", "property": "point defect", "of": {"defect": "Sn on N's site", "site": ["N", "4a", 0.0852, 0.1276, 0.3843]}, "method": {"name": "r²SCAN supercell at one k-point, searched from several starting structures in PBEsol, relaxed in VASP, given its energies by single points in our DFT code, corrected for its size, and set against HSE06's band edges", "program": "VASP 6.6.1 for the supercells' structures, with our DFT code for their energies, our DFT code for the band edges and the permittivity, and pydefect 0.10.1 for the correction", "known_error": "This sort of defect wasn't checked systematically, but donors' levels deeper than 0.1 eV were 0.4 eV from measured ones on average, and anion vacancies' 0.6 eV; formation energies were 0.5 eV off for Schottky and Frenkel pairs, nearly all in halides, and a like calculation of neutral oxygen vacancies was 0.8 eV off. All those tests but the oxygen vacancies' had VASP's energies for the supercells, and not our DFT code's. The cells weren't relaxed again in our DFT code, which would usually change the energies only slightly."}, "notes": ["The remaining notes are on the crystal's structure and ground state.", "The gap in r²SCAN is typically 20 to 30% too narrow, by our tests."], "caution": "Some of these results are doubtful; see the notes after them.", "structure": {"cell": {"a": 5.913, "b": 6.878, "c": 5.477}, "sites": [["Mg", "4a", 0.0831, 0.1246, 0], ["Sn", "4a", 0.0834, 0.6257, 0.0029], ["N", "4a", 0.0788, 0.6221, 0.382], ["N", "4a", 0.0852, 0.1276, 0.3843]], "relaxed_in": "r²SCAN", "starting_structure": "a calculated one from the Materials Project"}, "values": {"host_band_gap_eV": 2.27, "stable_charges": null, "transition_levels": [{"charges": "+3/+1", "above_valence_band_eV": null, "below_conduction_band_eV": null}, {"charges": "+1/0", "above_valence_band_eV": null, "below_conduction_band_eV": null}], "formation_energy_with_fermi_level_at_valence_band_top_eV": {"+3": null, "+2": null, "+1": null, "0": null, "-1": 7.89}, "formation_energy_with_fermi_level_in_mid_gap_eV": null, "growth_for_these_energies": {"chemical_potentials_from_elements_at_0_K_eV": {"Sn": 0.0, "N": -0.35}, "in_equilibrium_with": ["elemental Sn", "solid Mg₃N₂ from the Materials Project"]}, "unpaired_electrons": {"+3": null, "+1": null, "0": 1}}, "ground_state": {"method": "r²SCAN", "program": "our DFT code", "energy_above_hull_meV_per_atom": 0, "magnetic_order": "none"}, "notes_on_the_results": {"notes": ["Charges from +3 to −1 were calculated, in a supercell of 64 atoms whose images lie 10.6 Å apart. There, at one mean-value k-point, away from Γ, VASP relaxed 17 defect structures with PBEsol, and then, with r²SCAN, the best at each charge that the defect held. A relaxation stops, often at its first step in the second functional, once it is predicted to gain under 4 meV more in the first or 8 meV in the second, and that gain is counted. One that runs out of steps may have up to 50 meV left. The size correction (after Kumagai and Oba) uses a static permittivity of 8.8 to 10.4 by axis. Of two sites it is on the one that is lowest at a charge of −1, by 0.19 eV in PBEsol. Its other charges were started only there, and on another site its levels may differ.", "Aligned by the mean electrostatic potential, HSE06's valence-band top lies 0.54 eV below r²SCAN's, and its conduction-band bottom 0.13 eV above r²SCAN's, whose gap is 1.59 eV with the supercell's settings. These values leave out spin–orbit coupling, which hardly changes the ground state's gap. Unless it is said below, a deep level stays put while those edges move, so its depth changes by that edge's shift.", "The formation energies and levels are from single points in our DFT code with r²SCAN, at the same k-point, on the structures that VASP relaxed: the perfect cell's and the defect's at charges of +3, +2, +1, 0 and −1, and also as the trapped electron distorts it. The elements' energies are our DFT code's too, as the chemical potentials are. The structures, the spins and the orbitals that decide which states count are VASP's. So are r²SCAN's own gap and band edges above.", "It isn't known whether the defect can turn negative.", "At a charge of +1, it has 2 Mg at 2.62 to 2.74 Å, 2 Sn at 2.64 Å and 3 N at 2.99 to 3.19 Å, where N had 2 Sn at 2.07 Å and 2 Mg at 2.10 Å, and lies 0.6 Å off the site, and one Mg atom has moved 1.1 Å away from the defect's site. At a charge of +3, it has 3 N at 2.24 to 2.35 Å, where N had 2 Sn at 2.07 Å and 2 Mg at 2.10 Å (of which 2 Mg are now 2.75 to 3.28 Å away and 2 Sn are now 2.88 to 2.93 Å away), and lies 1.4 Å off the site, and one Mg atom has moved 2.1 Å away from the defect's site. At a charge of 0 the defect has the localised electron. 47% of its orbital is on one Sn, with 6% on one N nearby. The Sn's 2 bonds to Mg, of 2.62 to 2.74 Å, shorten by between 0.02 and 0.13 Å, and its 2 bonds to Sn, of 2.64 Å, shorten by between 0.01 and 0.04 Å.", "By these energies the crystal can't form from N₂ at 1000 K and 1 bar (−1.03 eV for N), so the growth that needs the least of that gas is taken, whether or not it is the best.", "Where this defect's charge is +3 or +2, an atom has left its site, or a carrier lies some way off, so the defect has no clear centre. The size correction's point charge is then put at whichever of several places, among the defect's parts, makes the correction largest. One point charge describes so extended a defect only roughly, so those energies and their levels are less sure.", "These further numbers aren't settled. The distortion that traps the electron costs 0.33 eV, so that its light would peak at 1.20 eV.", "At a charge of 0 the electron is loosely trapped. In our tests such ones came out up to 1.1 eV deeper than in HSE06, so that charge's energy and levels aren't settled. A separate search, for the crystal's doping limits, found this defect lower, with a formation energy at the valence-band top of −1.32 eV at a charge of +5 and −0.67 eV at +4 (for a charged state, that is VASP's energy plus the two codes' difference in this study), though perhaps on another site. So a stable charge or a level may be missing or wrong here.", "These numbers aren't settled, and are only for information. With the Fermi level at the valence-band top, the formation energy came out at 5.10 eV at a charge of 0. A localised carrier's energy is from an orbital of the distorted cell without it, and moves with its band edge from r²SCAN to HSE06.", "The size correction reaches 2.7 eV, so the energy at a charge of +3 is less sure. No charge more positive than +3 was calculated, though it may reach one, so a level may be missing, and the formation energy too high. Only the nearest neighbours are listed, so longer bonds may be left out.", "At one or more charges, the potentials at the distant atoms, on which the correction for the supercell's size is aligned, disagree among themselves. So that correction is unusually uncertain there, and the values that it's likeliest to spoil aren't given.", "With two or more holes, this defect may have a lower structure than the search found, since the atoms around it can then bond or move in more ways than were tried. So the values that this is likeliest to change aren't given, and the others are for the structures that were found."]}, "run_times": {"this_property": ["Our DFT code, r²SCAN single point, 8 runs: from 18 s (64 atoms, 1 k-point, charged cell) to 34 s (64 atoms, 1 k-point, spin-polarised) on 4 vCPUs, summing to 3.4 min.", "Our DFT code, HSE06 single point (16 atoms, 54 k-points): 64 s on 16 vCPUs (Intel Xeon).", "Our DFT code, r²SCAN single point with band energies, 2 runs (16 atoms, 108 k-points): 22 s (bands at 14 k-points) and 27 s (bands at 4 k-points) on 4 vCPUs (Intel Xeon).", "Our DFT code, r²SCAN DFPT Γ-point phonons, permittivity and Born charges with their ground state (16 atoms, 72 k-points, 294-point k-mesh for the density and further k-points of its own for the field's response): 64 s on 16 vCPUs (AMD EPYC).", "pydefect, finite-size charge corrections, 26 runs: 2 to 6 s each on 4 vCPUs (AMD EPYC), summing to 70 s.", "Its runs, timed or not, include those on the perfect crystal, and any on an element, but not those behind its hull of competing phases."]}}